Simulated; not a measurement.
{"formula": "Ta4VFe3", "space_group": "Pmmm", "property": "magnetocrystalline anisotropy and orbital moments", "method": {"name": "r²SCAN with spin–orbit coupling, in the projected form, by second variation, summed by tetrahedra, without the spins' canting", "program": "dft", "known_error": "On 20 ferromagnetic metals in our tests, given their measured structures and orders, it had the measured easy direction for 16 and the anisotropy constant within a factor of two for 10, but another order can reverse its sign. r²SCAN has no unique form for spins that can tilt. On 60 random magnets with small cells, in the DFT code but with smearing, older PAW data and coarser k-meshes, the spin–orbit part in its multicollinear form, which we trust less, differed from the projected form's by a median of 21%, and had the other sign for 6."}, "notes": ["With so heavy an element, second variation can be a third off a self-consistent result.", "The anisotropy is for 0 K, and includes the dipolar energy. We haven't tested the orbital moments against measurements.", "The remaining notes are on the crystal's structure and ground state.", "r²SCAN puts the magnetic metals Cr, Fe and Co too low in energy beside many of their compounds, so one that has been made can seem unstable, most of all where that element is among its competing phases.", "r²SCAN can give a metal moments that are too large, or that the real one lacks, and can choose the wrong order."], "caution": "The crystal's structure or ground state is in some doubt; see the notes after the results.", "values": {"anisotropy_constant_MJ_per_m3": 3.11, "anisotropy_energy_meV_per_magnetic_atom": 0.75, "easy_axis": "[0 1 −0.57]", "hard_axis": "a", "direction_is_clear_of_the_k_point_error": true, "orbital_moments_μB": {"spins along [0 1 −0.57]": {"Ta3": 0.006, "V": -0.052, "Fe1": 0.046, "Fe2": 0.04}, "spins along [0 1 0.43]": {"Ta3": 0.001, "V": -0.05, "Fe1": 0.037, "Fe2": 0.031}}}, "structure": {"cell": {"a": 3.07, "b": 4.338, "c": 8.766}, "sites": [["Ta", "1a", 0, 0, 0], ["Ta", "1c", 0, 0, 0.5], ["Ta", "2r", 0, 0.5, 0.254], ["V", "1f", 0.5, 0.5, 0], ["Fe", "1h", 0.5, 0.5, 0.5], ["Fe", "2s", 0.5, 0, 0.2545]], "relaxed_in": "r²SCAN", "starting_structure": "a calculated one from the Alexandria database"}, "ground_state": {"method": "r²SCAN", "program": "dft", "energy_above_hull_meV_per_atom": 79, "magnetic_order": "antiferromagnetic", "kind_of_order_is_decided_in_this_method": false}, "notes_on_the_results": {"notes": ["In the calculated order, spins are opposed in half of the Fe1–Fe2 pairs at 3.06 Å and in none of the Fe1–Fe1 pairs at 3.07 Å. An element's sites are numbered as they come in the structure. The real crystal's pattern can be another.", "Spin–orbit coupling is added to the collinear state by second variation. In r²SCAN the spin moments within atomic spheres are Ta3 ±0.04, V ±0.47, Fe1 ±1.64, Fe2 ±1.50 μB. The magnetic atoms are taken to be those of Fe1 and Fe2.", "The easiest direction is [0 1 −0.57]. Spins along [0 1 0.43] cost 0.75 meV per magnetic atom more, and along a, the hardest, 1.23. The barrier between the first two is K = 3.11 MJ/m³, to within about 0.20 from the k-points and how they are summed. The order has less symmetry than the crystal, and these directions are for one of its domains.", "In meV per magnetic atom, the energy along [0 1 0.43] less that along [0 1 −0.57] is made of +0.87 from spin–orbit coupling in second variation with smearing, −0.10 from removing the smearing and −0.02 from the dipolar fields between the atoms (without a sample's shape). Half the change in each element's spin–orbit energy is Ta +1.11, V −0.01, Fe −0.17. That splits what two elements cause together equally between them, and would add up to the first part if second order were exact.", "Orbital moments are means over a site's atoms, projected on orthogonalised (Löwdin) atomic orbitals, in second variation, and positive where parallel to the atom's spin.", "The dipolar part is summed over the spin density of the run without spin–orbit coupling. It leaves out each atom's field on itself, taking an atom to be all the points that lie nearest to it.", "In its projected form, r²SCAN sees the spin density only along the direction that is being tested, so a tilt of the spins away from that direction has no exchange field. Symmetry lets the spins cant when they lie along some of these directions. The projected form leaves out the energy of that canting, which can exceed the whole anisotropy, and reverse its sign.", "The finest k-mesh has 1,296 points. The directions' energies are summed on it by tetrahedra, which have no smearing but converge more slowly with the k-mesh. The density, the spin and orbital moments and the elements' shares have a Gaussian smearing of 0.1 eV. The PAW data and the cutoff, of 561 eV, are the defaults of the DFT code.", "The remaining notes are on the crystal's structure and ground state.", "The magnetic order is undecided, since the lowest states are too close to rank with confidence.", "In its magnetic order, a distortion strains the crystal by up to 0.8% and shifts atoms by up to 0.04 Å, which is averaged out in the structure that is given."]}, "run_times": {"this_property": ["r²SCAN single point (16 atoms, 162 k-points, spin-polarised): 86 s on 8 vCPUs (Intel Xeon).", "NumPy and SciPy, dipolar sum over the spin density: 8 s on 8 vCPUs (Intel Xeon).", "r²SCAN single point with force-theorem magnetic anisotropy, continued from the converged state (16 atoms, 162 k-points, 1,296-point k-mesh for the non-self-consistent bands, spin-polarised): 22 min on 8 vCPUs (Intel Xeon).", "Together these used 3.1 vCPU-hours."]}}